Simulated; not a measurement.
{"title": "A matched pair for the selective deposition of Ru: Ru(dmbd)(CO)₃, with no inhibitor, on TiN(100) and on Si₃N₄", "precursor": "Ru(dmbd)(CO)₃ [tricarbonyl(2,3-dimethylbutadiene)ruthenium]", "co-reactant": "H₂ [hydrogen]", "series": ["Selective deposition: each precursor, with no inhibitor, on two surfaces. The first is bare TiN(100), and the second is amorphous Si₃N₄ with 4.3 NH₂ and 4.3 NH per nm²"], "method": "Plane-wave PAW DFT, on periodic slabs. Learned potentials quenched any glass and proposed the poses and paths, and r²SCAN+rVV10 refined the lowest, so it gives the structures, bond lengths and charges. The other functionals' energies are single points on those structures, with hybrids only where the slab has a gap. A lower pose or path may exist, and only a few sorts of first reaction were searched.", "known_errors": "Such calculations failed our test of whether they predict a measured selectivity. A kinetic rule, which we fixed beforehand, turned their energies into a call of growth on one surface, on the other, or with no selectivity. It was right for 22 of 50 published cases (44%), where always saying “no selectivity” is right for 25. Of the 25 selective cases it got 6 and had 3 backwards, and it called 9 of the other 25 selective. Where all the functionals agreed it was right for 19 of 38. On 24 further cases it got 11, as does that same guess. This tests the slabs, the energies and that rule together, and says nothing of any one energy's accuracy. The simpler comparisons of rates that are given here weren't tested themselves, and neither they nor the methods' agreement should be read as a forecast of whether or where a film grows. Each surface is one small, ideal patch, which is taken to stay as it is. A rate is that of the most reactive site that was found, however scarce, so a face with few such sites can seem as reactive as one with many. Steps, grain boundaries, dirt, later reactions, the precursor's decomposition in the gas and the growth of nuclei are left out, so a ratio of first steps' rates isn't a film's selectivity. This method's transition states missed our check against measurements: r²SCAN+rVV10 put 18 of 19, mostly of small molecules on silicon and metals, lower against the gas than experiments do, and was off by 0.38 eV on average (76% of their mean size, or 3.7 decades in a rate at 250 °C), and rev-vdW-DF2 by 0.30 eV (59%). A second check judged r²SCAN+rVV10's mean errors by pass marks that we fixed beforehand. Its measurements are mostly of small molecules, and its desorptions mostly of weakly bound ones, near 200 K. The 55 free-energy barriers to desorption from metals were 22% off, mostly too high, which passes, but is no better than guessing one value for all (rev-vdW-DF2 was 30% off, mostly too low, and misses). Without Au and Ag r²SCAN+rVV10's error is 32%, which would miss. The 31 on bare oxides and graphite were 18% off, which passes (rev-vdW-DF2 was 29% off, and misses). The 20 prefactors of desorption were 1.5 decades off, mostly too high, which only just passes, but is no better than guessing one value for all. The 16 free-energy barriers to a first reaction on metals were 26% off, mostly too low, which misses (rev-vdW-DF2 was 26% off, mostly too low, and misses). The 14 free-energy barriers to a layer's decomposition on metals were 51% off, mostly too high, which misses, and is no better than guessing one value for all (rev-vdW-DF2 was 50% off, and misses). The worst was four times too high, in a perfect layer that left its fragments no free site, and 3 more layers gave no value. The 10 chances that a precursor reacts at a collision were 4.2 decades off, too high in 8, which misses, and is no better than guessing one value for all (rev-vdW-DF2 was 4.0 decades off, too high in 8, and misses). About half of those references are our estimates from the dose that saturates a face, whereas the calculation is for its best site. The 12 chances that H₂ or CH₄ reacts at a collision with a metal were 1.6 decades off, too high in 12, which passes (rev-vdW-DF2 was 1.0 decades off, too high in 10, and passes). The 43 full layers' densities were 27% off, which misses. On metals the outcome was right for 42 of 43 molecules that react on heating, and 18 of 27 that leave whole, which misses. Another 5 of its slowest cases hadn't ended. No rate was checked for a precursor of Mo, Ru or Hf, on a native oxide, or for any precursor on a layer. The Si₃N₄ slab isn't in its lowest form. The values here count from the slab as it was prepared, unless they say otherwise.", "definitions": "Energies are electronic ones, in eV, with no zero-point term. A binding energy, a top and a reaction energy count from the surface and the molecule apart, and are negative where they lie lower. A reaction's top is its highest saddle, or what stands in for one, and its products may lie higher still. Its barrier is that top above the whole molecule's bound state, as it's given. No barrier was searched between that state and the gas or a path's start, so the desorption barrier is taken as the binding's size. A reaction's values are those of the site where its path was followed, and its product may lie lower at another. A table of the fastest reaction's rates takes each method's own fastest at each temperature. A star marks what is bound to the surface, and ·H a molecule or ligand that has taken up a hydrogen.", "rates": {"about": "Rates are by transition-state theory, from each named method's energies on r²SCAN+rVV10's structures, with a value for each temperature. The spread is the range of the methods' logarithms. rev-vdW-DF2 and optB88-vdW are close kin, so their agreement shows little. Gases are ideal, with their translation, rigid rotation, symmetry number and spin. Calculated vibrations are r²SCAN+rVV10's harmonic ones, of the whole molecule and of the surface's light atoms that it engages. A small imaginary one counts as real, and any under 50 cm⁻¹ is raised to that. Estimated vibrations come from a rule of ours, which turns a gas's rigid motions into soft vibrations and is fitted to calculated ones, so their prefactors are only typical ones. On 919 calculated states, most of them outside that fit, it misses the free energy's thermal part by 12% on average (about 13-fold in a rate at 280 °C), and by far more with bulky ligands, so it's shifted to match a like calculated state where there is one. Every site is taken to cover 0.2 nm², to match the calculated one, to ignore its neighbours and to trap each molecule that strikes it while it's empty. Desorption follows from that by detailed balance. “At once” marks a constant over kT/h, about 10¹³ s⁻¹, where this theory fails and no spread is given. A reaction's rate is how fast an unreacted site is converted for good, if that were its only reaction. A product can fall back until its by-product leaves, or until a further step uses it up, which is assumed to take a second. Only the time that a site spends unreacted is counted, so a rate can exceed that step's. An H atom that splits off an arriving molecule on a metal is assumed not to return. The rate includes the wait for a molecule, so it can't exceed the collisions, and methods that all reach that limit may still differ on the barrier. Tunnelling, other conformers and a weakly bound molecule's free gliding are left out, so the spread isn't the whole error. These are single steps on an ideal face, and not rates of growth.", "celsius": [150, 250, 350], "pressures_Pa": {"co-reactant": 100}}, "surfaces": {"TiN(100)": {"is": "bare TiN(100)", "work_function_eV": {"r²SCAN+rVV10": 2.79}}, "Si₃N₄": {"is": "amorphous Si₃N₄ with 4.3 NH₂ and 4.3 NH per nm²", "note": "This is one patch of 1.2 nm² of one glass, whose sites differ from each other and from other patches'. Its top has tetrahedra that share an edge, which may be unusually reactive.", "slab's_band_edges_from_the_vacuum_eV": {"r²SCAN+rVV10": {"highest_filled": -4.53, "lowest_empty": -0.76}, "HSE06-D3(BJ)": {"highest_filled": -5.15, "lowest_empty": -0.75}}}}, "precursor_on_the_clean_surfaces": {"TiN(100)": {"cell": "1.16 nm², 104 atoms before the gas, 3×3 k-points and 540 eV", "whole_molecule": {"held_by": "3 bonds between its O and the face's Ti and 4 bonds between its C and the face's Ti", "shortest_distances_Å": {"its O to the face's Ti": 2.14, "its C to the face's Ti": 2.27}, "its_most_stretched_bond": "C–O, by 6%", "bader_charge_of_the_bound_molecule_e": -1.29, "binding_energy_eV": {"r²SCAN+rVV10": -1.79, "rev-vdW-DF2": -1.26, "optB88-vdW": -1.52, "spread": "0.53 eV (30%)"}, "vibrations": "calculated", "desorption": {"log10_prefactor_per_second_at_250_C": 20.4, "log10_rate_constant_per_second": {"r²SCAN+rVV10": [-0.4, 3.6, 6.3], "rev-vdW-DF2": [5.9, 8.7, 10.6], "optB88-vdW": [2.8, 6.2, 8.5], "spread": [6.3, 5.1, 4.3]}}}, "fastest_reaction_by_r²SCAN+rVV10_at_250_C": {"equation": "Ru(dmbd)(CO)₃ → Ru(CO)₃* + dmbd*", "doubts": ["Some of these results are doubtful; see the notes after them."], "sort": "scission of its Ru–dmbd bond", "lengths_at_its_top_Å": {"Ru–C, parting": 4.35}, "bader_charge_of_the_gas's_atoms_at_its_end_e": -1.04, "barrier_eV": {"rev-vdW-DF2": 0.77, "optB88-vdW": 0.6}, "vibrations": "calculated and estimated", "log10_prefactor_per_second_at_250_C": 13.1, "notes_on_the_results": {"doubts": ["A constrained structure stands in for its transition state, so its rate is rough.", "On its path the molecule comes near its periodic image, so the values include that contact."]}}, "other_reactions": [{"equation": "Ru(dmbd)(CO)₃ → RuC₉H₁₀O₃*, with new covalent bonds", "notes_on_the_results": {"doubts": ["At 250 °C its product mostly falls back."]}}, {"equation": "Ru(dmbd)(CO)₃ → Ru(dmbd)(CO)₂* + CO*", "doubts": ["Some of these results are doubtful; see the notes after them."], "notes_on_the_results": {"doubts": ["At 250 °C its product mostly falls back.", "Its reaction energy is that of a lower form of the product, to which no way was calculated."]}}]}, "Si₃N₄": {"cell": "1.16 nm², 105 atoms before the gas, 1×1 k-points and 540 eV", "doubts": ["Some of these results are doubtful; see the notes after them."], "whole_molecule": {"held_by": "no bond or hydrogen bond, going by distances", "shortest_distances_Å": {"its C to the face's H": 2.4}, "bader_charge_of_the_bound_molecule_e": -0.02, "binding_energy_eV": {"r²SCAN+rVV10": -0.78, "rev-vdW-DF2": -0.67, "optB88-vdW": -0.92, "HSE06-D3(BJ)": -0.88, "ωB97M-V": -0.84, "spread": "0.25 eV (32%)"}, "vibrations": "calculated", "desorption": {"log10_prefactor_per_second_at_250_C": 17.9, "log10_rate_constant_per_second": {"r²SCAN+rVV10": [9.8, 11.4, 12.4], "rev-vdW-DF2": [11.2, 12.5, "at once"], "optB88-vdW": [8.2, 10.1, 11.3], "HSE06-D3(BJ)": [8.6, 10.4, 11.6], "ωB97M-V": [9.1, 10.8, 11.9], "spread": [3.0, 2.4, null]}}}, "fastest_reaction_by_r²SCAN+rVV10_at_250_C": {"equation": "Ru(dmbd)(CO)₃ → Ru(dmbd)(CO)₂* + CO", "sort": "loss of its CO to the gas", "lengths_at_its_top_Å": {"Ru–C, parting": 1.86, "Ru–N, forming": 2.95}, "barrier_eV": {"rev-vdW-DF2": 1.71, "optB88-vdW": 1.68, "HSE06-D3(BJ)": 1.92, "ωB97M-V": 2.08}, "reaction_energy_with_the_by_product_in_the_gas_eV": {"r²SCAN+rVV10": 0.2, "rev-vdW-DF2": 0.27, "optB88-vdW": 0.02, "HSE06-D3(BJ)": 0.03, "ωB97M-V": -0.07, "spread": "0.34 eV (170%)"}, "desorption_barrier_of_the_by_product_eV": {"r²SCAN+rVV10": 0.16, "rev-vdW-DF2": 0.13, "optB88-vdW": 0.21, "HSE06-D3(BJ)": 0.18, "ωB97M-V": 0.16, "spread": "0.08 eV (50%)"}, "vibrations": "calculated", "log10_prefactor_per_second_at_250_C": 13.6}, "other_reactions": [{"equation": "Ru(dmbd)(CO)₃ → RuC₉H₁₀O₃(NH₂)*, with what it took from the face in brackets"}, {"equation": "N–H* + Ru(dmbd)(CO)₃ → N–Ru(CO)₃(dmbd·H)*", "notes_on_the_results": {"doubts": ["At 250 °C its product mostly falls back.", "A path with a saddle 0.88 eV lower was passed over, for its poorer product or its other stages."]}}], "notes_on_the_results": {"doubts": ["D3's coefficients for Ru switch near these structures, by a step of about 0.09 eV for each such atom, so HSE06-D3(BJ)'s values are less sure."]}}}, "co_reactant_on_the_clean_surface": {"TiN(100)": {"cell": "1.16 nm², 104 atoms before the gas, 3×3 k-points and 510 eV", "whole_molecule": {"held_by": "no bond or hydrogen bond, going by distances", "shortest_distances_Å": {"its H to the face's Ti": 2.24}, "bader_charge_of_the_bound_molecule_e": -0.02, "binding_energy_eV": {"r²SCAN+rVV10": -0.18, "rev-vdW-DF2": -0.12, "optB88-vdW": -0.13, "spread": "0.06 eV (33%)"}, "vibrations": "calculated", "desorption": {"log10_rate_constant_per_second": {"r²SCAN+rVV10": ["at once", "at once", "at once"], "rev-vdW-DF2": ["at once", "at once", "at once"], "optB88-vdW": ["at once", "at once", "at once"]}}}, "fastest_reaction_by_r²SCAN+rVV10_at_250_C": {"equation": "H₂ → H* + H*, on the face's metal atoms", "doubts": ["Some of these results are doubtful; see the notes after them."], "sort": "scission of its H–H bond on the face's metal atoms", "lengths_at_its_top_Å": {"H–H, parting": 1.4}, "bader_charge_of_the_gas's_atoms_at_its_end_e": -1.01, "barrier_eV": {"r²SCAN+rVV10": 1.18, "rev-vdW-DF2": 1.27, "optB88-vdW": 1.26, "spread": "0.09 eV (8%)"}, "top_eV": {"r²SCAN+rVV10": 1.01, "rev-vdW-DF2": 1.16, "optB88-vdW": 1.13, "spread": "0.15 eV (15%)"}, "reaction_energy_eV": {"r²SCAN+rVV10": 0.34, "rev-vdW-DF2": 0.64, "optB88-vdW": 0.52, "spread": "0.30 eV (88%)"}, "vibrations": "calculated", "log10_prefactor_per_second_at_250_C": 12.2, "notes_on_the_results": {"doubts": ["By r²SCAN+rVV10 at 250 °C its H could return within a second, so its rate holds only if that H is carried off."]}}, "log10_rate_of_the_fastest_reaction_per_site_per_second": {"r²SCAN+rVV10": [-7.3, -5.1, -3.6], "rev-vdW-DF2": [-9.1, -6.6, -4.8], "optB88-vdW": [-6.3, -4.6]}, "other_reactions": [{"equation": "H₂ → H* + H*, with one H going to the face's N", "r²SCAN+rVV10": {"top_eV": 0.68, "reaction_energy_eV": 0.59}, "notes_on_the_results": {"doubts": ["At 250 °C its product mostly falls back."]}}]}}, "co_reactant_on_what_the_precursor_leaves_at_250_C": {"Si₃N₄": {"cell": "1.16 nm², 126 atoms before the gas, 1×1 k-points and 540 eV", "whole_molecule": {"held_by": "no bond or hydrogen bond, going by distances", "shortest_distances_Å": {"its H to the face's Si": 3.06}, "bader_charge_of_the_bound_molecule_e": -0.01, "binding_energy_eV": {"r²SCAN+rVV10": -0.08, "rev-vdW-DF2": -0.08, "optB88-vdW": -0.11, "HSE06-D3(BJ)": -0.09, "ωB97M-V": -0.1, "spread": "0.03 eV"}, "vibrations": "calculated", "desorption": {"log10_rate_constant_per_second": {"r²SCAN+rVV10": ["at once", "at once", "at once"], "rev-vdW-DF2": ["at once", "at once", "at once"], "optB88-vdW": [13.0, 13.0], "HSE06-D3(BJ)": ["at once", "at once", 13.1], "ωB97M-V": ["at once", "at once", 13.0]}}}, "fastest_reaction_by_r²SCAN+rVV10_at_250_C": {"equation": "Ru(dmbd)(CO)₂* + H₂ → Ru(dmbd)(CO)₂(H₂), which leaves the face", "sort": "displacement of the whole fragment from the face", "lengths_at_its_top_Å": {"Ru–N, parting": 3.33, "Ru–H, forming": 2.25}, "barrier_eV": {"r²SCAN+rVV10": 1.05, "optB88-vdW": 1.07, "HSE06-D3(BJ)": 1.1, "ωB97M-V": 1.08}, "top_eV": {"r²SCAN+rVV10": 0.97, "rev-vdW-DF2": 0.98, "optB88-vdW": 0.97, "ωB97M-V": 0.98}, "reaction_energy_with_the_by_product_in_the_gas_eV": {"rev-vdW-DF2": 0.97, "optB88-vdW": 1.25, "HSE06-D3(BJ)": 1.04, "ωB97M-V": 0.95}, "desorption_barrier_of_the_by_product_eV": {"r²SCAN+rVV10": 0.66, "rev-vdW-DF2": 0.56, "optB88-vdW": 0.78, "HSE06-D3(BJ)": 0.75, "ωB97M-V": 0.71, "spread": "0.22 eV (33%)"}, "vibrations": "calculated", "log10_prefactor_per_second_at_250_C": 13.1}, "log10_rate_of_the_fastest_reaction_per_site_per_second": {"r²SCAN+rVV10": [-6.3, -3.9, -2.3], "rev-vdW-DF2": [-6.4, -4.0, -2.4], "optB88-vdW": [-6.2, -3.9, -2.3], "HSE06-D3(BJ)": [-5.9, -4.2, -2.5], "ωB97M-V": [-6.3, -4.0, -2.4], "spread": [0.5, 0.3, 0.2]}, "other_reactions": [{"equation": "Ru(dmbd)(CO)₂* + H₂ → RuH(CO)₂(dmbd·H)*", "doubts": ["Some of these results are doubtful; see the notes after them."], "r²SCAN+rVV10": {"reaction_energy_eV": -0.6}, "notes_on_the_results": {"doubts": ["A stretch of its way has no located saddle, and a higher one may lie there.", "Its reaction energy is that of a lower form of the product, to which no way was calculated."]}}, {"equation": "Ru(dmbd)(CO)₂* + H₂ → Ru(dmbd)(CO)(H₂)* + CO, with the co-reactant's H–H bond parted", "r²SCAN+rVV10": {"top_eV": 1.96, "reaction_energy_with_the_by_product_in_the_gas_eV": 1.37}}]}}, "comparison": {"about": "These are calculated steps on ideal slabs, and no forecast of whether or where a film grows, even where the methods agree. A rule that we built on such steps called 22 of 50 published cases of selective deposition rightly (44%), where always saying “no selectivity” gets 25. What follows comes from the same states as the rates above. The precursor's uptake is how often an empty site gains it for at least a second. Where the bound molecule stays that long, every collision is assumed to count, less any that a calculated saddle before that state turns back. Otherwise it's the collisions times the chance of its likeliest reaction that leaves its central atom there. It has a range where a product can fall back or carry that atom off, or where the whole molecule, if it ignored its neighbours, would fill most sites but leaves within a second, as the further step that uses that state up takes a second or no time. Where r²SCAN+rVV10 has a by-product leave within that second, its calculated exit is the further step, and gives no range.", "log10_of_the_precursor's_uptake_on_TiN(100)_over_that_on_Si₃N₄": {"rev-vdW-DF2": ["15.7 to 17.1", "12.1 to 13.4", "9.7 to 10.9"], "optB88-vdW": [14.2, 12.3, 10.6]}, "at_250_C": "By r²SCAN+rVV10, on TiN(100) the precursor is taken up by reacting (Ru(dmbd)(CO)₃ → Ru(CO)₃* + dmbd*), at very roughly 10^4 s⁻¹. On TiN(100) the top is no saddle, so the rate is rough. On Si₃N₄ the precursor is taken up by reacting (Ru(dmbd)(CO)₃ → Ru(dmbd)(CO)₂* + CO), at under 10^-10 s⁻¹. Its calculated uptake is at least tenfold faster on TiN(100) by all 3 methods."}, "run_times": {"about": "Measured hours of all the calculations that this pair draws on, most of which other records share. A card is a GPU.", "programs": ["dft", "dft", "PET-MAD-S 1.6.0", "simple-dftd3 1.7"], "r²SCAN+rVV10": {"core_hours": 923.15, "card_hours": 1.02}, "rev-vdW-DF2": {"core_hours": 47.15}, "optB88-vdW": {"core_hours": 46.64}, "HSE06-D3(BJ)": {"core_hours": 7.82, "card_hours": 0.12}, "ωB97M-V": {"core_hours": 22.83, "card_hours": 0.25}, "searches, and other runs": {"core_hours": 294.42, "card_hours": 0.21}}}